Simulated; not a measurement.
{"formula": "AuAsOS", "space_group": "P2_1", "property": "band gap", "method": {"name": "HSE06, without phonons or spin–orbit coupling, but for the values that name the coupling", "program": "dft", "known_error": "In our tests on 150 semiconductors to which it gave 1 to 4 eV, HSE06 missed the measured gap by 0.3 eV on average, and was up to about 1 eV too narrow in ionic ones."}, "notes": ["HSE06's band edges were sought on its k-mesh, at points where the ground state's bands lie at or near their edges, and where its own levels pointed to a narrower gap. So a place that symmetry doesn't fix is usually taken from those bands, and is only rough.", "The change that spin–orbit coupling makes to the gap is from HSE06 made self-consistent with it.", "In our tests on 16 gaps under 4 eV, HSE06 with the coupling was 0.2 eV narrower than measured on average, and it can be 1 eV narrower in an ionic crystal.", "Coordinates of k are in the reciprocal axes of the conventional cell."], "caution": "The crystal's structure or ground state is in some doubt; see the notes after the results.", "values": {"band_gap_eV": 2.86, "gap_type": "indirect", "valence_top_at": "zone-boundary point k = (0.5, 0, −0.5)", "conduction_bottom_at": "near k = (0.09, 0, −0.37)", "least_direct_gap_eV": 2.9, "least_direct_gap_at": "zone-boundary point k = (0, 0, 0.5)", "band_gap_with_spin_orbit_eV": 2.74, "gap_type_with_spin_orbit": "indirect, but nearly direct", "least_direct_gap_with_spin_orbit_eV": 2.76}, "structure": {"cell": {"a": 6.607, "b": 4.559, "c": 12.325, "beta": 98.16}, "sites": [["Au", "2a", 0.0544, 0, 0.1866], ["Au", "2a", 0.3406, 0.2102, -0.0003], ["As", "2a", 0.0335, 0.7502, 0.5926], ["As", "2a", 0.452, 0.3899, 0.7046], ["O", "2a", 0.0804, -0.077, 0.466], ["O", "2a", 0.2971, 0.6286, 0.6151], ["S", "2a", 0.2229, 0.2003, 0.8141], ["S", "2a", 0.3598, 0.2465, 0.1874]], "relaxed_in": "r²SCAN", "starting_structure": "a calculated one from the Open Quantum Materials Database"}, "ground_state": {"method": "r²SCAN", "program": "dft", "energy_above_hull_meV_per_atom": 65, "band_gap_eV": 2.29, "band_gap_with_spin_orbit_eV": 2.15, "magnetic_order": "none"}, "notes_on_the_results": {"notes": ["The remaining notes are on the crystal's structure and ground state.", "The crystal's relaxation moved far from the starting structure."]}, "run_times": {"this_property": ["HSE06 single point with band energies, 2 runs (16 atoms): 22 s (12 k-points, bands at 5 k-points) and 48 s (32 k-points, bands at 7 k-points) on 16 vCPUs (AMD EPYC).", "HSE06+SOC single point with band energies (16 atoms, 12 k-points, bands at 5 k-points): 81 s on 32 vCPUs (AMD EPYC).", "Together these used 62 vCPU-minutes."]}}